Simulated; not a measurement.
{"material": "amorphous Ge₃₂Sb₈Te₆₀", "family": "chalcogenide glasses", "design": {"Ge": 32, "As": 0, "Sb": 8, "Si": 0, "Ga": 0, "chalcogens": {"Te": 100}}, "nominal_atomic_percent": {"Ge": 32, "Sb": 8, "Te": 60.0}, "method": "A learned potential (a NEP fitted to r²SCAN-D3) cooled 16 melts of about 400 atoms from 1400 K at 0.5 K/ps in LAMMPS. The melts were cooled under 0.1 GPa, which was then released. The densities and neighbours are the potential's, at 300 K, over the 14 that stayed amorphous. The mean coordination counts an atom's neighbours, which lie within 1.18 times the sum of the covalent radii. The neighbours are counted in the same way. The rest are means over small cells, which the potential quenched faster. r²SCAN-D3 in the DFT code relaxed the atoms without spin, in a cell whose volume the potential had set, and HSE06 was run on the result. A gap lies between a cell's highest filled and lowest empty levels at Γ. The gap without tail states leaves about four orbitals per hundred atoms out of each band. The formation energy is from the elements' crystals, with no correction. The quench is many orders of magnitude faster than any real melt's, and the glass has no hydrogen or pores, so a deposited film may be denser or lighter. This composition may crystallise or unmix when it is really melted. In tests r²SCAN-D3 lowered the potential's resting cells by 20 to 75 meV/atom, so the potential's structures are approximate.", "check_against_measurements": {"summary": "This method's density was compared with 44 bulk chalcogenide glasses. It was 5% low on average and 12% low at worst, and a change between any two was off by 4.4% (root mean square). Between like glasses of one series it did no better than keeping the volume of an atom constant. The error follows the composition, for a reason that is unchecked. Ge–As–Se glasses with at most 25% Ge and at least 60% Se were 6 to 10% too light and GeS₂ 12%, while selenides with 33 to 40% Ge were within 2%, glasses with Ga within about 3%, and tellurides 0 to 5% too light. The number density is the same quantity over the known mean mass, so it has the same errors. No deposited film was compared, and nor was any gap, formation energy or coordination number.", "properties": {"density": {"bar": "met", "least_change_taken_as_resolved": "13%"}, "number density": {"bar": "met", "least_change_taken_as_resolved": "13%"}}}, "density_g_per_cm3": {"mean": 5.572, "standard_error": 0.022}, "atoms_per_nm3": {"mean": 30.634, "standard_error": 0.12}, "mean_coordination": {"mean": 2.985, "standard_error": 0.017}, "formation_energy_ev_per_atom": {"mean": 0.029, "standard_error": 0.006}, "r2scan_gap_ev": {"mean": 0.43, "standard_error": 0.055}, "r2scan_gap_without_tail_states_ev": {"mean": 0.963, "standard_error": 0.036}, "hse06_gap_ev": {"mean": 0.632, "standard_error": 0.077}, "hse06_gap_without_tail_states_ev": {"mean": 1.246, "standard_error": 0.043}, "each_glass_density_g_per_cm3": [5.563, 5.426, 5.619, 5.543, 5.719, 5.621, 5.525, 5.689, 5.631, 5.571, 5.442, 5.576, 5.526, 5.563], "neighbours": {"Ge": {"Ge": {"number": 0.301, "distance_angstrom": 2.583}, "Sb": {"number": 0.023, "distance_angstrom": 2.79}, "Te": {"number": 3.414, "distance_angstrom": 2.752}}, "Sb": {"Ge": {"number": 0.092, "distance_angstrom": 2.79}, "Sb": {"number": 0.009, "distance_angstrom": 3.002}, "Te": {"number": 3.621, "distance_angstrom": 2.964}}, "Te": {"Ge": {"number": 1.821, "distance_angstrom": 2.752}, "Sb": {"number": 0.483, "distance_angstrom": 2.964}, "Te": {"number": 0.181, "distance_angstrom": 2.941}}}, "small_cells": {"asked": 6, "relaxed": 6, "with_hse06": 6, "whose_relaxation_ended_early": 0, "with_crystalline_order": 0}, "run_times": ["a learned potential's quench at 0.5 K/ps in LAMMPS, 4 melts to a run, 4 runs (400 atoms): 4,017 to 5,311 s each on 4 vCPUs (AMD EPYC, Intel Xeon).", "a learned potential's quench of 6 small cells in LAMMPS (78 atoms): 233 s on 4 vCPUs (AMD EPYC).", "r²SCAN-D3 relaxation, 6 runs (78 to 83 atoms): 191 to 669 s each on 16 vCPUs (AMD EPYC, Intel Xeon).", "r²SCAN-D3 single point, 6 runs (78 to 83 atoms): 9 to 35 s each on 16 vCPUs (AMD EPYC, Intel Xeon).", "HSE06 single point, 6 runs (78 to 83 atoms): 39 to 89 s each on 16 vCPUs (AMD EPYC, Intel Xeon)."]}